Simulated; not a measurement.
{"formula": "Cs4PbBr6", "space_group": "R-3c", "property": "relaxed structure and ground state", "method": {"name": "r²SCAN+rVV10", "program": "dft", "spin_orbit_shift_from": {"band gap": "r²SCAN+rVV10+SOC", "formation energy": "r²SCAN+rVV10+SOC"}, "in_general": "The crystal is relaxed with density functional theory in a plane-wave PAW code, using r²SCAN+rVV10, with spin. That is r²SCAN, a meta-GGA functional, with the nonlocal rVV10 term for dispersion forces. DFT starts from a learned potential's guess (PET-MAD or PET-OMat) where that lies near the starting structure, and from the starting structure too where the guess goes far. A few collinear magnetic orders are tried wherever a moment survives, and the relaxation keeps the starting symmetry unless such an order lowers it. All this is at 0 K, for perfectly ordered crystals, without zero-point energy, spin–orbit coupling or a Hubbard U."}, "values": {"volume_Å3_per_atom": 41.83, "density_g_per_cm3": 4.4, "formation_energy_eV_per_atom": -1.803, "cohesive_energy_eV_per_atom": 3.18, "band_gap_eV": 4.2, "least_direct_gap_eV": 4.2, "formation_energy_with_spin_orbit_eV_per_atom": -1.777, "band_gap_with_spin_orbit_eV": 3.46, "magnetic_order": "none"}, "structure": {"cell": {"a": 13.597, "c": 17.244}, "sites": [["Cs", "6a", 0, 0, 0.25], ["Cs", "18e", 0.3769, 0, 0.25], ["Pb", "6b", 0, 0, 0], ["Br", "36f", 0.0297, 0.1948, 0.398]], "relaxed_in": "r²SCAN+rVV10", "starting_structure": "a measured one from the Crystallography Open Database", "before_relaxation": {"space_group": "R-3c", "cell": {"a": 13.722, "c": 17.299}, "sites": [["Cs", "6a", 0, 0, 0.25], ["Cs", "18e", 0.3751, 0, 0.25], ["Pb", "6b", 0, 0, 0], ["Br", "36f", 0.029, 0.1926, 0.3985]]}}, "measured": ["Measured at an unlisted temperature: a = 13.722 Å and c = 17.299 Å (Chemistry of Materials, 2017; COD 4002857). The relaxed volume is 2.1% smaller. In the measured cell, the relaxed fractional coordinates put every atom within 0.03 Å of its measured place."], "notes_on_the_results": {"notes": ["Relaxed Cs₄PbBr₆: space group R-3c, 22 atoms in the primitive cell, 41.83 Å³ per atom, 4.40 g/cm³", "Neighbours: Cs1 has 6 Br at 3.55 Å [distorted CsBr₆ trigonal prism]. Cs2 has 8 Br (4 at 3.67, 2 at 3.71 and 2 at 3.78 Å). Pb has 6 Br at 3.03 Å [PbBr₆ octahedron]. Br has 1 Pb at 3.03 Å and 5 Cs at 3.55 to 3.78 Å.", "Formation energy: −1.803 eV per atom, from bcc Cs (space group Im-3m), fcc Pb (space group Fm-3m) and solid Br₂ (space group Cmce).", "Magnetism: no moments survive from a start with parallel spins.", "Band gap (r²SCAN+rVV10): 4.20 eV, direct, at Γ.", "Band gap in r²SCAN+rVV10, with spin–orbit coupling: 3.46 eV, against 4.20 eV without it. With it the gap is direct, or nearly so.", "In r²SCAN+rVV10 the coupling raises the formation energy by 0.026 eV per atom, to −1.777."]}, "run_times": {"this_calculation": ["The learned potential PET-MAD, first guess at the structure, which DFT may not use (22 atoms): 13 s on 4 vCPUs (AMD EPYC).", "r²SCAN+rVV10 single point (22 atoms, 3×3×3 k-mesh, spin-polarised): 13 s on 16 vCPUs (AMD EPYC).", "r²SCAN+rVV10 single point (22 atoms, 2×2×2 k-mesh): 10 s on 4 vCPUs (AMD EPYC).", "r²SCAN+rVV10 relaxation, 2 runs (22 atoms): 12 s (54 k-points, 2 steps) and 14 s (3×3×3 k-mesh, 5 steps) on 16 vCPUs (AMD EPYC).", "r²SCAN+rVV10 single point with band energies, 2 runs (22 atoms, 3×3×3 k-mesh): 8 s (bands at 6 k-points) and 12 s (bands at 24 k-points) on 16 vCPUs (AMD EPYC).", "r²SCAN+rVV10+SOC single point with band energies, 2 runs (22 atoms, 2×2×2 k-mesh): 14 s (bands at 9 k-points) and 17 s (with a search for the band edges over many further k-points) on 16 vCPUs (AMD EPYC).", "Together these used 26 vCPU-minutes."]}}